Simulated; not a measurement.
{"material": "amorphous SiO₂/largely crystalline HfO₂ with an oxide layer of 50% B and 50% Y", "family": "dipole layers between amorphous silica and largely crystalline hafnia", "design": {"dopant": "B", "codopant": "Y", "share": 50}, "added_cations_1e14_per_cm2": {"B": 3.63, "Y": 3.63}, "method": "Learned potentials made this structure. NEP89 quenched the two films, and PET-MAD relaxed them, and then, with every mass set to 25 u, melted the middle of the stack at 5000 K, held it at 3200 K for 4.5 ps, cooled it to 1400 K in 9 ps and then to 100 K, and relaxed it. r²SCAN at 500 eV (PAW, Γ point, dipole correction) then relaxed it for up to 12 steps, towards 0.12 eV/Å. Atoms tagged 0 stayed where the potentials put them, and those tagged 2 moved as one body. The undoped stacks' and crystalline oxides' values were calculated beforehand in the DFT code, with the same PAW files. A threshold shift is the vacuum step of a blank, which is the same stack with a layer of HfO₂, less this stack's.", "check_against_measurements": "This method missed its check: for six elements, differences between mean shifts were 0.32 V off, where 0.25 was allowed and predicting no change gives 0.44. That supports a large change's direction, and not its size. The other quantities are unchecked. No measured shift was compared for B. Measured with Y alone, in other stacks: −0.14 V for 0.1 nm of its oxide, and −0.22 V for 0.7 nm (Zheng et al., IEEE Transactions on Electron Devices, 2022).", "limits": "There is no silicon channel, gate metal or fixed charge, and the layer was put at the interface by hand. The potentials have no explicit long-range electrostatics. PET-MAD's energies favour large dipoles more than r²SCAN's do, so it probably exaggerates differences between layers. The slab's free faces can set its gap. The melt's height is fixed by an assumed volume for each oxide, which the added thickness mostly repeats.", "note": "This is one small glass. Its step scatters from glass to glass by 0.6 to 1.2 V, depending on the layer, so only the mean of many is a prediction. A state's shares are as the DFT code divides it among the atoms, and another division would give other shares.", "zero_of_the_shifts": "The blank only adds HfO₂ to HfO₂, which should shift nothing, yet its vacuum step lies 0.26 ± 0.05 V from that of the stack with no layer, for an unknown cause. So the zero of these shifts is unsure by about that much, and those from the blank were mostly more negative than the measured ones. This layer's mean shift is negative from the blank and positive from the stack with no layer, so the calculation doesn't show which way it moves a threshold.", "threshold_shift_of_all_cells_V": {"mean": -0.194, "standard_error": 0.08, "cells": 128, "mean_from_the_stack_with_no_layer": 0.071}, "r2SCAN": {"vacuum_step_hafnia_less_silica_eV": -2.044, "slab_gap_eV": 3.694, "highest_filled_state_shares": {"O": 0.95, "Si": 0.03, "Hf": 0.0, "B": 0.0, "Y": 0.01}, "lowest_empty_state_shares": {"O": 0.4, "Si": 0.0, "Hf": 0.6, "B": 0.0, "Y": 0.0}, "threshold_shift_V": 0.203, "largest_force_left_eV_per_angstrom": 0.078, "dopants": {"B": {"effective_coordination_number": 2.96, "oxygen_bond_angstrom": 1.371, "share_of_its_oxygens_on_Si": 0.09, "share_of_its_oxygens_on_Hf": 0.64}, "Y": {"effective_coordination_number": 5.08, "oxygen_bond_angstrom": 2.269, "share_of_its_oxygens_on_Si": 0.4, "share_of_its_oxygens_on_Hf": 0.47}}, "Si_O_Si_bridges": 44, "oxygens_on_one_Si": 8, "O_O_bonds": 0}, "structure_from_the_learned_potentials": {"cell_angstrom": [10.5, 10.5, 29.0], "elements": "O Si O Si O O Si Si O Si O Si O O O O Si O O O O Si Si O O O Si O O O O O Si O O O O Si O O O O Si O O Si Si Si O O O Si O O Si O O O O O O Si Si O O O O O Si Si Si Si O Hf O O Hf O O O Hf Hf O O O Hf O Hf O Hf O O Hf O O O O Hf O O O O O Hf Hf O O Hf Hf O O Hf Hf O Hf O O Hf O O O O O O O O Hf O Hf O Hf O O O O O O Hf O O O Hf Hf Hf O O B B O B Y O B O O Y O Y O O O Y O O", "tags": "00111000011111000101011110011001010101110110101111110011011000000000001111222222211212111121222212111111212122222222212111122221112212121111211111111111111111111111", "positions_angstrom": [[10.264, 2.8, 5.48], [2.263, 7.018, 7.025], [0.064, 5.731, 15.49], [7.622, 0.435, 12.004], [4.731, 0.19, 10.947], [3.798, 2.827, 8.27], [10.419, 5.594, 7.52], [8.931, 3.667, 5.989], [3.517, 6.931, 6.022], [6.821, 6.808, 14.306], [5.769, 2.139, 9.67], [4.423, 3.076, 9.676], [9.032, 4.362, 12.068], [6.381, 0.035, 12.922], [2.628, 7.058, 8.605], [5.298, 7.05, 7.846], [6.586, 6.3, 8.438], [9.0, 10.241, 12.563], [7.691, 7.498, 8.503], [8.907, 6.513, 10.611], [1.378, 5.684, 6.842], [0.021, 0.479, 12.514], [4.845, 0.476, 12.585], [9.238, 2.566, 10.035], [0.67, 0.169, 11.072], [4.754, 1.205, 6.328], [3.985, 2.627, 6.665], [7.291, 0.071, 10.447], [4.958, 4.725, 12.084], [5.816, 10.239, 8.299], [1.142, 0.468, 6.11], [5.764, 5.865, 15.07], [9.658, 3.0, 8.55], [3.79, 10.219, 13.489], [2.437, 2.69, 6.117], [1.902, 5.92, 11.22], [10.167, 6.987, 8.297], [8.811, 5.966, 12.104], [4.484, 4.676, 9.565], [2.561, 6.588, 17.703], [7.506, 3.908, 5.203], [1.797, 8.44, 10.585], [5.865, 0.495, 9.779], [3.308, 9.922, 7.42], [10.015, 6.6, 12.953], [5.055, 7.336, 6.258], [0.694, 9.462, 10.004], [9.069, 7.504, 9.36], [6.46, 5.958, 10.043], [7.788, 2.047, 12.102], [9.666, 8.883, 9.935], [5.019, 5.657, 10.726], [1.452, 8.335, 6.517], [1.031, 9.946, 8.517], [2.564, 7.038, 10.266], [3.503, 2.806, 10.988], [5.306, 8.948, 6.035], [4.15, 7.021, 10.774], [7.385, 6.334, 12.85], [5.923, 6.235, 5.393], [10.247, 4.506, 8.702], [1.723, 9.815, 7.095], [6.281, 4.722, 5.964], [6.855, 5.044, 7.453], [4.933, 3.802, 6.036], [8.547, 2.899, 7.372], [9.44, 5.187, 6.299], [0.447, 2.175, 7.965], [0.943, 2.064, 6.396], [4.836, 10.209, 6.993], [4.02, 3.384, 12.428], [9.12, 2.828, 11.636], [10.063, 4.075, 17.357], [9.448, 0.723, 19.521], [0.703, 6.436, 23.734], [0.698, 8.878, 23.795], [9.452, 2.49, 23.373], [2.448, 6.485, 21.775], [4.198, 6.435, 23.732], [2.449, 1.238, 21.791], [2.448, 7.731, 23.364], [2.541, 6.456, 19.71], [0.137, 2.537, 19.659], [9.449, 9.21, 21.982], [10.013, 0.658, 17.568], [5.951, 2.49, 23.373], [4.429, 10.388, 20.135], [6.02, 1.162, 19.5], [8.002, 2.21, 19.165], [2.474, 9.649, 19.588], [5.946, 6.489, 21.774], [1.023, 4.974, 20.001], [0.702, 5.073, 22.257], [2.449, 3.956, 21.976], [7.7, 8.878, 23.797], [0.7, 3.635, 23.792], [5.183, 2.899, 19.554], [9.449, 7.734, 23.366], [4.868, 4.403, 17.174], [5.505, 6.717, 18.281], [7.646, 4.885, 20.147], [3.783, 8.031, 19.878], [2.804, 5.151, 15.621], [9.548, 7.609, 19.792], [4.2, 10.325, 22.273], [0.721, 10.437, 20.236], [9.452, 6.486, 21.778], [1.293, 5.192, 16.976], [7.701, 10.326, 22.276], [5.951, 3.961, 21.978], [7.701, 1.193, 23.75], [2.45, 2.488, 23.373], [0.7, 10.325, 22.274], [9.453, 3.956, 21.974], [7.703, 5.072, 22.255], [0.703, 1.191, 23.75], [4.198, 8.876, 23.794], [8.839, 5.64, 16.621], [4.201, 1.19, 23.749], [7.554, 4.54, 17.666], [4.033, 5.116, 20.104], [2.286, 3.634, 17.817], [2.545, 1.226, 18.742], [5.951, 9.214, 21.986], [7.703, 3.635, 23.788], [5.95, 1.242, 21.791], [5.949, 7.732, 23.364], [9.661, 6.421, 18.233], [9.064, 3.863, 19.114], [10.324, 2.102, 12.478], [4.199, 5.072, 22.256], [2.449, 9.211, 21.982], [7.62, 7.713, 20.021], [9.45, 1.237, 21.792], [5.554, 1.246, 17.451], [7.698, 6.438, 23.728], [2.521, 9.762, 17.55], [2.038, 3.021, 19.658], [1.136, 7.954, 19.802], [7.616, 10.466, 20.209], [4.199, 3.633, 23.789], [5.851, 4.665, 18.968], [4.378, 6.279, 16.538], [5.822, 8.297, 19.606], [2.951, 3.765, 13.558], [0.699, 10.306, 13.793], [2.58, 0.656, 17.474], [5.443, 8.862, 15.226], [2.724, 1.225, 16.256], [9.946, 9.804, 17.405], [1.59, 5.781, 13.393], [10.3, 9.068, 16.347], [5.786, 10.468, 17.078], [4.34, 8.206, 15.731], [6.211, 8.31, 14.243], [3.747, 3.11, 15.816], [6.08, 9.592, 18.121], [10.053, 8.307, 14.358], [4.838, 2.096, 13.042], [9.429, 9.231, 18.611], [1.644, 7.741, 14.293], [2.486, 9.6, 15.03], [5.79, 10.075, 15.77], [8.153, 6.979, 15.261]]}, "structure_after_r2SCAN": {"cell_angstrom": [10.5, 10.5, 29.0], "elements": "O Si O Si O O Si Si O Si O Si O O O O Si O O O O Si Si O O O Si O O O O O Si O O O O Si O O O O Si O O Si Si Si O O O Si O O Si O O O O O O Si Si O O O O O Si Si Si Si O Hf O O Hf O O O Hf Hf O O O Hf O Hf O Hf O O Hf O O O O Hf O O O O O Hf Hf O O Hf Hf O O Hf Hf O Hf O O Hf O O O O O O O O Hf O Hf O Hf O O O O O O Hf O O O Hf Hf Hf O O B B O B Y O B O O Y O Y O O O Y O O", "tags": "00111000011111000101011110011001010101110110101111110011011000000000001111222222211212111121222212111111212122222222212111122221112212121111211111111111111111111111", "positions_angstrom": [[10.264, 2.8, 5.48], [2.263, 7.018, 7.025], [0.233, 5.593, 15.215], [7.701, 0.502, 11.959], [4.799, 0.218, 10.909], [3.798, 2.827, 8.27], [10.419, 5.594, 7.52], [8.931, 3.667, 5.989], [3.517, 6.931, 6.022], [6.994, 6.889, 14.18], [5.822, 2.179, 9.632], [4.457, 3.087, 9.65], [9.162, 4.394, 12.102], [6.468, 0.093, 12.872], [2.628, 7.058, 8.605], [5.298, 7.05, 7.846], [6.586, 6.3, 8.438], [9.088, 10.309, 12.511], [7.691, 7.498, 8.503], [8.933, 6.42, 10.5], [1.378, 5.684, 6.842], [0.111, 0.546, 12.433], [4.922, 0.487, 12.539], [9.24, 2.578, 10.036], [0.714, 0.21, 10.988], [4.754, 1.205, 6.328], [3.985, 2.627, 6.665], [7.366, 0.152, 10.402], [4.958, 4.719, 12.066], [5.816, 10.239, 8.299], [1.142, 0.468, 6.11], [5.982, 5.92, 14.951], [9.658, 3.0, 8.55], [3.908, 10.164, 13.42], [2.437, 2.69, 6.117], [1.93, 5.868, 11.139], [10.167, 6.987, 8.297], [8.916, 5.99, 12.019], [4.48, 4.687, 9.552], [2.713, 6.663, 17.473], [7.506, 3.908, 5.203], [1.787, 8.42, 10.594], [5.922, 0.535, 9.745], [3.308, 9.922, 7.42], [10.108, 6.71, 12.799], [5.055, 7.336, 6.258], [0.702, 9.447, 9.992], [9.073, 7.506, 9.338], [6.458, 5.959, 10.04], [7.865, 2.11, 12.128], [9.671, 8.864, 9.966], [5.017, 5.664, 10.713], [1.452, 8.335, 6.517], [1.031, 9.946, 8.517], [2.574, 7.032, 10.246], [3.534, 2.778, 10.947], [5.306, 8.948, 6.035], [4.154, 7.031, 10.775], [7.49, 6.37, 12.733], [5.923, 6.235, 5.393], [10.247, 4.506, 8.702], [1.723, 9.815, 7.095], [6.281, 4.722, 5.964], [6.855, 5.044, 7.453], [4.933, 3.802, 6.036], [8.547, 2.899, 7.372], [9.44, 5.187, 6.299], [0.447, 2.175, 7.965], [0.943, 2.064, 6.396], [4.836, 10.209, 6.993], [4.031, 3.364, 12.376], [9.193, 2.874, 11.628], [10.26, 4.085, 17.154], [9.674, 0.776, 19.258], [0.922, 6.514, 23.478], [0.916, 8.956, 23.54], [9.671, 2.568, 23.117], [2.667, 6.563, 21.52], [4.417, 6.513, 23.477], [2.668, 1.316, 21.536], [2.667, 7.809, 23.109], [2.752, 6.54, 19.462], [0.357, 2.596, 19.438], [9.668, 9.288, 21.726], [10.323, 0.714, 17.328], [6.17, 2.568, 23.117], [4.662, 10.456, 19.888], [6.25, 1.252, 19.238], [8.226, 2.246, 18.896], [2.695, 9.714, 19.379], [6.165, 6.567, 21.519], [1.228, 5.049, 19.751], [0.921, 5.15, 22.001], [2.668, 4.034, 21.72], [7.919, 8.956, 23.542], [0.919, 3.712, 23.536], [5.425, 2.981, 19.335], [9.668, 7.812, 23.11], [5.05, 4.465, 16.989], [5.69, 6.804, 18.076], [7.871, 4.956, 19.907], [4.003, 8.097, 19.656], [3.006, 5.229, 15.432], [9.749, 7.65, 19.481], [4.418, 10.402, 22.018], [0.933, 10.502, 19.991], [9.671, 6.564, 21.523], [1.472, 5.23, 16.759], [7.92, 10.404, 22.02], [6.17, 4.038, 21.722], [7.92, 1.27, 23.494], [2.669, 2.566, 23.118], [0.918, 10.402, 22.018], [9.672, 4.034, 21.718], [7.922, 5.15, 21.999], [0.922, 1.269, 23.494], [4.417, 8.954, 23.538], [9.017, 5.599, 16.342], [4.42, 1.268, 23.493], [7.75, 4.57, 17.449], [4.215, 5.166, 19.859], [2.483, 3.692, 17.591], [2.764, 1.297, 18.543], [6.17, 9.292, 21.73], [7.922, 3.713, 23.532], [6.169, 1.32, 21.536], [6.168, 7.81, 23.109], [9.871, 6.459, 17.917], [9.282, 3.911, 18.895], [10.422, 2.16, 12.43], [4.418, 5.15, 22.001], [2.668, 9.289, 21.727], [7.829, 7.776, 19.75], [9.67, 1.315, 21.537], [5.671, 1.359, 17.205], [7.917, 6.516, 23.472], [2.733, 9.827, 17.357], [2.257, 3.09, 19.432], [1.33, 8.016, 19.572], [7.827, 10.512, 19.951], [4.418, 3.711, 23.534], [6.054, 4.756, 18.732], [4.542, 6.334, 16.339], [6.041, 8.414, 19.348], [2.943, 3.717, 13.486], [0.825, 10.371, 13.679], [2.763, 0.727, 17.276], [5.541, 8.936, 15.018], [2.856, 1.289, 16.061], [10.244, 9.862, 17.163], [1.653, 5.774, 13.295], [10.665, 9.112, 16.14], [5.907, 10.579, 16.83], [4.472, 8.242, 15.536], [6.368, 8.372, 14.09], [3.927, 3.122, 15.636], [6.283, 9.72, 17.861], [10.164, 8.423, 14.148], [4.868, 2.103, 13.03], [9.645, 9.292, 18.335], [1.718, 7.76, 14.149], [2.55, 9.588, 14.94], [5.844, 10.17, 15.54], [8.352, 7.074, 15.102]]}, "run_times": ["melt and quench of 2 cells with the learned potential PET-MAD, 64 runs (164 atoms): 2,114 to 5,485 s each on 4 vCPUs (AMD EPYC, Intel Xeon).", "r²SCAN relaxation, 128 runs (164 atoms): 118 to 1,173 s each on 16 vCPUs (AMD EPYC, Intel Xeon).", "HSE06 single point, 4 runs (164 atoms): 602 to 1,145 s each on 16 vCPUs (Intel Xeon)."]}